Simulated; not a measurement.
{"formula": "CaZnGa3", "space_group": "I4mm", "property": "orbital make-up of the electronic states", "method": {"name": "r²SCAN, with Löwdin's projections of the states", "program": "our DFT code", "known_error": "In our tests on 61 crystals, our DFT code and VASP agreed within 0.05 eV on a centre and 1 point on a share nine times in ten, but another choice of orbitals often changes a share by 10 to 60% of itself, and typically moves a centre by 0.1 eV, or by 0.3 for an early metal's d and 0.7 for a metal's p."}, "notes": ["Our DFT code projects the states on free atoms' orbitals, made orthogonal by Löwdin's method, and our own script averages over energy, so counts and shares are approximate.", "A shell's centre is the mean energy of the middle 80% of its filled states, over all its element's atoms, and its marks are the means around their 10% and 90% points. Its count includes its share of the bonds, so a formally empty shell has one too.", "In our tests against measurement (in arXiv:1505.05245 and arXiv:2007.11150), r²SCAN put the d states of Zn and Cd 1.6 to 3.2 eV too high.", "Energies are from the Fermi level, and states are counted down to −17 eV. A shell may have gaps between its marks, so its centre is a mean and needn't be a level. Weight in a distant band can pull a mark far out, and the centre too.", "Densities of states are of both spins, and are converged to about 5%, except beside narrow peaks and in dips. Those at the Fermi level are averaged over about 0.1 eV, so beside a steep edge they take in its tail.", "The rest of the states lies in shells that aren't named, such as most elements' outer s, or in no orbital, as between the atoms. Most metals' empty p shells aren't projected on, so their neighbours' counts and shares take in part of that weight.", "The empty d shell of Ca is projected on for the shares, and not for the counts.", "The d shell of Ca is wide enough to take in part of the neighbours' states, so its weight at the Fermi level can be too high."], "values": {"filled_shells": {"Zn 3d": {"electrons_per_atom": 9.9, "centre_eV": -7.82, "lower_mark_eV": -8.0, "upper_mark_eV": -7.5}, "Ga 4s": {"electrons_per_atom": 1.2, "centre_eV": -6.49, "lower_mark_eV": -10.1, "upper_mark_eV": -2.0}, "Ga 4p": {"electrons_per_atom": 2.6, "centre_eV": -3.41, "lower_mark_eV": -8.2, "upper_mark_eV": -0.8}}, "states_at_the_fermi_level_per_eV_per_atom": 0.18, "mean_states_per_eV_per_atom_in_ranges_from_the_fermi_level": {"−1.5 to 0 eV": 0.32, "−0.3 to 0 eV": 0.21, "0 to 0.3 eV": 0.19, "0 to 1.5 eV": 0.26}, "shares_at_the_fermi_level_percent": {"Ga 4p": 58, "Ca 3d": 19, "Ga 4s": 13, "Zn 3d": 1, "the rest": 10}, "states_at_the_fermi_level_per_eV_per_atom_of_its_element": {"Ca 3d": 0.18, "Zn 3d": 0.008, "Ga 4s": 0.039, "Ga 4p": 0.18}}, "structure": {"cell": {"a": 4.155, "c": 11.062}, "sites": [["Ca", "2a", 0, 0, 0], ["Zn", "2a", 0, 0, 0.3892], ["Ga", "2a", 0, 0, 0.61], ["Ga", "4b", 0, 0.5, 0.2528]], "relaxed_in": "r²SCAN", "starting_structure": "a calculated one from the Alexandria database"}, "ground_state": {"method": "r²SCAN", "program": "our DFT code", "energy_above_hull_meV_per_atom": 14, "magnetic_order": "none"}, "notes_on_the_results": {"notes": ["Within 1.5 eV of the Fermi level the density of states, per eV and atom and averaged over about 0.1 eV, is highest (0.65) at the upper end of that range. Within 1.5 eV of the Fermi level it is lowest (0.18) at +0.05 eV.", "The remaining notes are on the crystal's structure and ground state.", "The crystal lies 14 meV per atom above another structure of this formula, one from Alexandria in space group I-4m2."]}, "run_times": {"this_property": ["Our DFT code, r²SCAN single point with density of states, 2 runs (5 atoms, 9×9×9 k-mesh, 17×17×17 k-mesh for the density of states): 55 to 58 s each on 4 vCPUs (AMD EPYC).", "Of these, the runs added for the analysis of the shells (methods run: r²SCAN) used 3.9 vCPU-minutes.", "Of these, the runs added for the analysis of the Fermi level (methods run: r²SCAN) used 3.7 vCPU-minutes.", "A calculation may also rest on runs that weren't added for it."]}}